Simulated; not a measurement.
{"formula": "C14H14CdN6O3S2", "space_group": "C2/c", "property": "refractive index and optical absorption", "method": {"name": "r²SCAN+rVV10 by independent particles, moved to HSE06's gap, without excitons, local fields, phonons or spin–orbit coupling", "program": "dft", "known_error": "In our tests on 54 crystals with direct gaps over 1.2 eV, it missed the refractive index measured below the gap by 3% on average, while Abbe numbers were about a quarter too high, and absorption near the edge was often only half the measured."}, "notes": ["Local fields would lower the index and the absorption most for light polarised perpendicular to its layers. In our tests on four layered semiconductors, that index less the one within the layers was 0.2 to 0.6 too high, so a large birefringence may be half the real one, and a small one many times too small or of the wrong sign.", "The onsets share the error of HSE06's gap. In our tests on 150 semiconductors to which it gave 1 to 4 eV, HSE06 missed the measured gap by 0.3 eV on average, and was up to about 1 eV too narrow in ionic ones.", "Coordinates of k are in the reciprocal axes of the conventional cell.", "The remaining notes are on the crystal's structure and ground state.", "The gap in r²SCAN+rVV10 is typically 20 to 30% too narrow, by our tests."], "structure": {"cell": {"a": 23.991, "b": 9.787, "c": 7.382, "beta": 94.31}, "sites": [["Cd", "4c", 0.25, 0.25, 0], ["C", "8f", 0.0548, 0.1322, 0.3857], ["C", "8f", 0.0738, 0.3736, 0.3104], ["C", "8f", 0.0898, 0.2371, 0.3022], ["C", "8f", 0.1064, 0.4725, 0.236], ["C", "8f", 0.1382, 0.2061, 0.2181], ["C", "8f", 0.154, 0.4327, 0.1554], ["C", "8f", 0.2156, 0.0742, 0.6163], ["O", "4e", 0, 0.6496, 0.25], ["O", "8f", 0.0142, 0.1692, 0.4693], ["N", "8f", 0.0673, 0, 0.3702], ["N", "8f", 0.1696, 0.3015, 0.1461], ["N", "8f", 0.2398, 0.0204, 0.0642], ["H", "8f", 0.0062, 0.2901, 0.6488], ["H", "8f", 0.0363, 0.4018, 0.3745], ["H", "8f", 0.0409, 0.0679, 0.9252], ["H", "8f", 0.094, 0.4213, 0.74], ["H", "8f", 0.0985, 0.0351, 0.7982], ["H", "8f", 0.1534, 0.1023, 0.2086], ["H", "8f", 0.181, 0.4939, 0.5956], ["S", "8f", 0.1809, 0.204, 0.6897]], "relaxed_in": "r²SCAN+rVV10", "starting_structure": "a measured one from the Crystallography Open Database"}, "values": {"refractive_index_at_long_wavelengths": 1.81, "electronic_permittivity": 3.26, "refractive_index_at_589_nm": 1.85, "refractive_index_at_589_nm_by_polarisation": {"at 36° from c": 1.58, "at 31° from a": 1.95, "along b": 1.99}, "birefringence_at_long_wavelengths": 0.373, "birefringence_at_589_nm": 0.411, "abbe_number": 23, "onset_of_direct_absorption_at_1_per_μm_eV": 4.04, "onset_above_band_gap_eV": 0.04, "onset_of_direct_absorption_at_10_per_μm_eV": 4.79, "direct_absorption_at_589_nm_per_μm": 0, "efficiency_of_an_ideal_solar_cell_0.5_μm_thick_by_direct_absorption_percent": 0.0}, "ground_state": {"method": "r²SCAN+rVV10", "program": "dft", "energy_above_hull_meV_per_atom": 192, "magnetic_order": "none"}, "notes_on_the_results": {"notes": ["Every transition is moved up by 0.85 eV, which makes the least direct gap 4.00 eV, as in HSE06. That is also its band gap.", "The transition across r²SCAN+rVV10's least direct gap, at a point near k = (0.57, 0, −0.39), is weak: its Kane energy 2|p|²/m is 0.03 eV, as a mean over polarisations. The first transition at that point whose mean Kane energy is 1 eV or more lies 1.08 eV higher.", "The polarisations' onsets lie close together: their spread, from where one reaches 1 per μm to where all do, is 0.06 eV.", "Up to 11 eV, the mean ε₂, smoothed by 0.1 eV, has peaks of 3.1 at 5.4 eV, 6.8 at 6.4 eV, 2.4 at 7.8 eV and 1.6 at 9.5 eV.", "The remaining notes are on the crystal's structure and ground state.", "Its volume ends 5% smaller than in the measured structure from which it began. The calculation leaves out thermal and zero-point expansion."]}, "run_times": {"this_property": ["HSE06 single point with band energies (80 atoms, 9 k-points, bands at 7 k-points): 46 s on 32 vCPUs (AMD EPYC).", "r²SCAN+rVV10 single point with independent-particle optics (80 atoms, 24 k-points, 12-point k-mesh for the optics, 352 bands, k·p interpolation between the k-points): 38 s on 16 vCPUs (AMD EPYC).", "r²SCAN+rVV10 single point with independent-particle optics (80 atoms, 24 k-points, 1 k-point for the optics, 114 empty bands): 50 s on 16 vCPUs (AMD EPYC).", "Together these used 48 vCPU-minutes."]}}